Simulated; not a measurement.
{"series": "Adatoms at a B step (with a triangular microfacet) of Au(111)", "what_changes": "the adatom", "about": "These values are gathered from the members' own records, and the series may have further members that aren't given here. A pair of members is compared in the methods that have both. The methods disagree on it if two put it in opposite orders, each by more than any stated margin, and it's otherwise too close to tell if one is within that margin. Signs are counted likewise. A percentage is null where the mean size is within the margin. Agreement between methods doesn't show that they're right.", "quantities": [{"quantity": "barrier for hopping along the step's foot, in eV", "methods_and_checks": ["Plane-wave PAW in the DFT code. Sites and paths were searched on a learned potential that was corrected to each member's first method, and were converged in every semilocal one, while any hybrid's values are single points. The steps lie only four to six rows apart, and wider terraces weren't tried. That, the slab's thinness and its k-mesh can each move a small value by a large part of itself. A barrier for hopping is the highest saddle on the lowest route that was found from the adatom's lowest site to a copy of it, less that site's energy. Against 5 measured barriers along steps, r²SCAN+rVV10's median error is 35% (0.27 eV), and against 10 measured Ehrlich–Schwoebel barriers it is 0.15 eV (120% of their mean size), with 0.68 eV the worst. PBEsol's are 39% and 136%, and RPBE's 30% and 98%. Always guessing the median measured value would err by 18% and 0.05 eV (44%), so both miss our marks. It was noticed afterwards that one measured descent probably counts from a trap at the step's brink. Counted so, r²SCAN+rVV10's median error falls to 0.10 eV (85%), which still misses. Real steps have kinks, at which descent can be easier."], "members": [{"member": "Mg", "r²SCAN+rVV10": 0.195, "PBEsol": 0.202, "RPBE": 0.165}, {"member": "Al", "note": "Its own record lists a doubt, and the adatom is only metastable on the surface.", "r²SCAN+rVV10": 0.185, "PBEsol": 0.214, "RPBE": 0.061}, {"member": "Ti", "note": "Its own record lists a doubt, and the adatom is only metastable on the surface.", "r²SCAN+rVV10": 0.37, "PBEsol": 0.34}, {"member": "Cr", "r²SCAN+rVV10": 0.308, "PBEsol": 0.332, "RPBE": 0.27}, {"member": "Mn", "note": "Its own record lists a doubt, and the adatom is only metastable on the surface.", "r²SCAN+rVV10": 0.259, "PBEsol": 0.288, "RPBE": 0.219}, {"member": "Fe", "r²SCAN+rVV10": 0.415, "PBEsol": 0.418, "RPBE": 0.329}, {"member": "Co", "r²SCAN+rVV10": 0.343, "PBEsol": 0.347, "RPBE": 0.262}, {"member": "Ni", "note": "Its own record lists a doubt, and the adatom is only metastable on the surface.", "r²SCAN+rVV10": 0.302, "PBEsol": 0.392, "RPBE": 0.293}, {"member": "Cu", "r²SCAN+rVV10": 0.255, "PBEsol": 0.266, "RPBE": 0.176}, {"member": "Zn", "r²SCAN+rVV10": 0.136, "PBEsol": 0.153, "RPBE": 0.062}, {"member": "Mo", "note": "Its own record lists a doubt, and the adatom is only metastable on the surface.", "r²SCAN+rVV10": 0.413, "PBEsol": 0.519}, {"member": "Ru", "note": "Its own record lists a doubt, and the adatom is only metastable on the surface.", "r²SCAN+rVV10": 0.58, "PBEsol": 0.638, "RPBE": 0.507}, {"member": "Rh", "note": "Its own record lists a doubt, and the adatom is only metastable on the surface.", "r²SCAN+rVV10": 0.49, "PBEsol": 0.602}, {"member": "Pd", "r²SCAN+rVV10": 0.448, "PBEsol": 0.476, "RPBE": 0.338}, {"member": "Ag", "r²SCAN+rVV10": 0.28, "PBEsol": 0.302, "RPBE": 0.184}, {"member": "In", "r²SCAN+rVV10": 0.183, "PBEsol": 0.228, "RPBE": 0.081}, {"member": "Sn", "r²SCAN+rVV10": 0.323, "PBEsol": 0.353, "RPBE": 0.224}, {"member": "Sb", "r²SCAN+rVV10": 0.445, "PBEsol": 0.455, "RPBE": 0.332}, {"member": "Ir", "note": "Its own record lists a doubt, and the adatom is only metastable on the surface.", "r²SCAN+rVV10": 0.556, "PBEsol": 0.615}, {"member": "Pt", "note": "Its own record lists a doubt, and the adatom is only metastable on the surface.", "r²SCAN+rVV10": 0.641, "PBEsol": 0.66, "RPBE": 0.507}, {"member": "Au", "r²SCAN+rVV10": 0.38, "PBEsol": 0.411, "RPBE": 0.258}, {"member": "Bi", "r²SCAN+rVV10": 0.454, "PBEsol": 0.461, "RPBE": 0.352}], "agreement": {"margin": 0.02, "all methods": {"on_each_member's_sign": {"agree": 22, "disagree": 0}, "on_each_pair's_order": {"agree": 194, "disagree": 10, "too_close_to_tell": 27}}, "PBEsol against r²SCAN+rVV10": {"on_each_member's_sign": {"agree": 22, "disagree": 0}, "on_each_pair's_order": {"agree": 205, "disagree": 6, "too_close_to_tell": 20}, "mean_difference": 0.0323, "mean_absolute_difference_as_percent_of_the_mean_size": 9.7, "mean_absolute_difference_in_changes_between_members_as_percent_of_their_mean_size": 23.5}, "RPBE against r²SCAN+rVV10": {"on_each_member's_sign": {"agree": 18, "disagree": 0}, "on_each_pair's_order": {"agree": 127, "disagree": 4, "too_close_to_tell": 22}, "mean_difference": -0.084, "mean_absolute_difference_as_percent_of_the_mean_size": 24.7, "mean_absolute_difference_in_changes_between_members_as_percent_of_their_mean_size": 25.3}}}, {"quantity": "Ehrlich–Schwoebel barrier, by a hop, in eV", "methods_and_checks": ["Plane-wave PAW in the DFT code. Sites and paths were searched on a learned potential that was corrected to each member's first method, and were converged in every semilocal one, while any hybrid's values are single points. The steps lie only four to six rows apart, and wider terraces weren't tried. That, the slab's thinness and its k-mesh can each move a small value by a large part of itself. An Ehrlich–Schwoebel barrier is the descent's saddle less that of the terrace's hop. Against 5 measured barriers along steps, r²SCAN+rVV10's median error is 35% (0.27 eV), and against 10 measured Ehrlich–Schwoebel barriers it is 0.15 eV (120% of their mean size), with 0.68 eV the worst. PBEsol's are 39% and 136%, and RPBE's 30% and 98%. Always guessing the median measured value would err by 18% and 0.05 eV (44%), so both miss our marks. It was noticed afterwards that one measured descent probably counts from a trap at the step's brink. Counted so, r²SCAN+rVV10's median error falls to 0.10 eV (85%), which still misses. Real steps have kinks, at which descent can be easier."], "members": [{"member": "Mg", "r²SCAN+rVV10": 0.232, "PBEsol": 0.238, "RPBE": 0.196}, {"member": "Al", "note": "Its own record lists a doubt, and the adatom is only metastable on the surface.", "r²SCAN+rVV10": 0.11, "PBEsol": 0.131}, {"member": "Ti", "note": "Its own record lists a doubt, and the adatom is only metastable on the surface.", "r²SCAN+rVV10": 0.357, "PBEsol": 0.363}, {"member": "Cr", "r²SCAN+rVV10": 0.329, "PBEsol": 0.346, "RPBE": 0.281}, {"member": "Fe", "r²SCAN+rVV10": 0.351, "PBEsol": 0.423, "RPBE": 0.327}, {"member": "Co", "r²SCAN+rVV10": 0.312, "PBEsol": 0.336, "RPBE": 0.257}, {"member": "Ni", "note": "Its own record lists a doubt, and the adatom is only metastable on the surface.", "r²SCAN+rVV10": 0.263, "PBEsol": 0.383, "RPBE": 0.288}, {"member": "Cu", "r²SCAN+rVV10": 0.26, "PBEsol": 0.224, "RPBE": 0.149}, {"member": "Zn", "r²SCAN+rVV10": -0.034, "PBEsol": -0.035, "RPBE": -0.093}, {"member": "Mo", "note": "Its own record lists a doubt, and the adatom is only metastable on the surface.", "r²SCAN+rVV10": 0.341, "PBEsol": 0.382}, {"member": "Ru", "note": "Its own record lists a doubt, and the adatom is only metastable on the surface.", "r²SCAN+rVV10": 0.397, "PBEsol": 0.362, "RPBE": 0.128}, {"member": "Rh", "note": "Its own record lists a doubt, and the adatom is only metastable on the surface.", "r²SCAN+rVV10": 0.375, "PBEsol": 0.513}, {"member": "Pd", "r²SCAN+rVV10": 0.448, "PBEsol": 0.421, "RPBE": 0.306}, {"member": "Ag", "r²SCAN+rVV10": 0.215, "PBEsol": 0.171, "RPBE": 0.078}, {"member": "In", "r²SCAN+rVV10": 0.128, "PBEsol": 0.103, "RPBE": 0.085}, {"member": "Sn", "r²SCAN+rVV10": 0.319, "PBEsol": 0.304, "RPBE": 0.272}, {"member": "Sb", "r²SCAN+rVV10": 0.385, "PBEsol": 0.39, "RPBE": 0.347}, {"member": "Ir", "note": "Its own record lists a doubt, and the adatom is only metastable on the surface.", "r²SCAN+rVV10": 0.242, "PBEsol": 0.179}, {"member": "Pt", "note": "Its own record lists a doubt, and the adatom is only metastable on the surface.", "r²SCAN+rVV10": 0.439, "PBEsol": 0.402, "RPBE": 0.299}, {"member": "Au", "r²SCAN+rVV10": 0.051, "PBEsol": 0.022, "RPBE": -0.074}, {"member": "Bi", "r²SCAN+rVV10": 0.385, "PBEsol": 0.398, "RPBE": 0.337}], "agreement": {"margin": 0.02, "all methods": {"on_each_member's_sign": {"agree": 20, "disagree": 1}, "on_each_pair's_order": {"agree": 153, "disagree": 22, "too_close_to_tell": 35}}, "PBEsol against r²SCAN+rVV10": {"on_each_member's_sign": {"agree": 21, "disagree": 0}, "on_each_pair's_order": {"agree": 163, "disagree": 11, "too_close_to_tell": 36}, "mean_difference": 0.00719, "mean_absolute_difference_as_percent_of_the_mean_size": 13.0, "mean_absolute_difference_in_changes_between_members_as_percent_of_their_mean_size": 38.8}, "RPBE against r²SCAN+rVV10": {"on_each_member's_sign": {"agree": 15, "disagree": 1}, "on_each_pair's_order": {"agree": 87, "disagree": 15, "too_close_to_tell": 18}, "mean_difference": -0.0811, "mean_absolute_difference_as_percent_of_the_mean_size": 29.6, "mean_absolute_difference_in_changes_between_members_as_percent_of_their_mean_size": 48.2}}}, {"quantity": "Ehrlich–Schwoebel barrier, by exchange, in eV", "methods_and_checks": ["Plane-wave PAW in the DFT code. Sites and paths were searched on a learned potential that was corrected to each member's first method, and were converged in every semilocal one, while any hybrid's values are single points. The steps lie only four to six rows apart, and wider terraces weren't tried. That, the slab's thinness and its k-mesh can each move a small value by a large part of itself. An Ehrlich–Schwoebel barrier is the descent's saddle less that of the terrace's hop. Against 5 measured barriers along steps, r²SCAN+rVV10's median error is 35% (0.27 eV), and against 10 measured Ehrlich–Schwoebel barriers it is 0.15 eV (120% of their mean size), with 0.68 eV the worst. PBEsol's are 39% and 136%, and RPBE's 30% and 98%. Always guessing the median measured value would err by 18% and 0.05 eV (44%), so both miss our marks. It was noticed afterwards that one measured descent probably counts from a trap at the step's brink. Counted so, r²SCAN+rVV10's median error falls to 0.10 eV (85%), which still misses. Real steps have kinks, at which descent can be easier."], "members": [{"member": "Mg", "r²SCAN+rVV10": -0.011, "PBEsol": 0.04, "RPBE": -0.046}, {"member": "Al", "note": "Its own record lists a doubt, and the adatom is only metastable on the surface.", "r²SCAN+rVV10": -0.139, "PBEsol": -0.144}, {"member": "Cr", "r²SCAN+rVV10": 0.069, "PBEsol": 0.052, "RPBE": -0.004}, {"member": "Mn", "note": "Its own record lists a doubt, and the adatom is only metastable on the surface.", "r²SCAN+rVV10": -0.052, "PBEsol": -0.045, "RPBE": -0.059}, {"member": "Fe", "r²SCAN+rVV10": -0.076, "PBEsol": -0.083, "RPBE": -0.099}, {"member": "Co", "r²SCAN+rVV10": -0.071, "PBEsol": -0.098, "RPBE": -0.092}, {"member": "Ni", "note": "Its own record lists a doubt, and the adatom is only metastable on the surface.", "r²SCAN+rVV10": -0.068, "PBEsol": -0.024, "RPBE": -0.077}, {"member": "Cu", "r²SCAN+rVV10": 0.018, "PBEsol": 0.068, "RPBE": 0.01}, {"member": "Zn", "r²SCAN+rVV10": -0.084, "PBEsol": -0.029, "RPBE": -0.06}, {"member": "Mo", "note": "Its own record lists a doubt, and the adatom is only metastable on the surface.", "r²SCAN+rVV10": -0.007, "PBEsol": -0.126}, {"member": "Ru", "note": "Its own record lists a doubt, and the adatom is only metastable on the surface.", "r²SCAN+rVV10": -0.125, "PBEsol": -0.191, "RPBE": -0.174}, {"member": "Rh", "note": "Its own record lists a doubt, and the adatom is only metastable on the surface.", "r²SCAN+rVV10": -0.113, "PBEsol": -0.129}, {"member": "Pd", "r²SCAN+rVV10": 0.059, "PBEsol": 0.085, "RPBE": 0.057}, {"member": "Ag", "r²SCAN+rVV10": 0.192, "PBEsol": 0.244, "RPBE": 0.194}, {"member": "In", "r²SCAN+rVV10": 0.118, "PBEsol": 0.123, "RPBE": 0.176}, {"member": "Sn", "r²SCAN+rVV10": -0.038, "PBEsol": -0.039, "RPBE": -0.032}, {"member": "Sb", "r²SCAN+rVV10": -0.094, "PBEsol": -0.125, "RPBE": -0.056}, {"member": "Ir", "note": "Its own record lists a doubt, and the adatom is only metastable on the surface.", "r²SCAN+rVV10": -0.277, "PBEsol": -0.362}, {"member": "Pt", "note": "Its own record lists a doubt, and the adatom is only metastable on the surface.", "r²SCAN+rVV10": -0.166, "PBEsol": -0.13, "RPBE": -0.155}, {"member": "Au", "r²SCAN+rVV10": 0.045, "PBEsol": 0.091, "RPBE": 0.069}, {"member": "Bi", "r²SCAN+rVV10": -0.081, "PBEsol": -0.076, "RPBE": -0.053}], "agreement": {"margin": 0.02, "all methods": {"on_each_member's_sign": {"agree": 17, "disagree": 1, "too_close_to_tell": 3}, "on_each_pair's_order": {"agree": 154, "disagree": 13, "too_close_to_tell": 43}}, "PBEsol against r²SCAN+rVV10": {"on_each_member's_sign": {"agree": 18, "disagree": 0, "too_close_to_tell": 3}, "on_each_pair's_order": {"agree": 164, "disagree": 9, "too_close_to_tell": 37}, "mean_difference": 0.000143, "mean_absolute_difference_as_percent_of_the_mean_size": 39.5, "mean_absolute_difference_in_changes_between_members_as_percent_of_their_mean_size": 45.1}, "RPBE against r²SCAN+rVV10": {"on_each_member's_sign": {"agree": 14, "disagree": 0, "too_close_to_tell": 3}, "on_each_pair's_order": {"agree": 104, "disagree": 3, "too_close_to_tell": 29}, "mean_difference": -0.00212, "mean_absolute_difference_as_percent_of_the_mean_size": 30.6, "mean_absolute_difference_in_changes_between_members_as_percent_of_their_mean_size": 35.4}}}, {"quantity": "energy at the step's foot, from the terrace, in eV", "methods_and_checks": ["Plane-wave PAW in the DFT code. Sites and paths were searched on a learned potential that was corrected to each member's first method, and were converged in every semilocal one, while any hybrid's values are single points. The steps lie only four to six rows apart, and wider terraces weren't tried. That, the slab's thinness and its k-mesh can each move a small value by a large part of itself. It is negative where the step's foot binds the adatom more strongly than the terrace does. It wasn't checked against measurements."], "members": [{"member": "Mg", "r²SCAN+rVV10": -0.616, "PBEsol": -0.64, "RPBE": -0.496}, {"member": "Al", "note": "Its own record lists a doubt, and the adatom is only metastable on the surface.", "r²SCAN+rVV10": -0.715, "PBEsol": -0.76, "RPBE": -0.527}, {"member": "Ti", "note": "Its own record lists a doubt, and the adatom is only metastable on the surface.", "r²SCAN+rVV10": -0.915, "PBEsol": -1.054}, {"member": "Cr", "PBEsol": -0.77, "RPBE": -0.546}, {"member": "Mn", "note": "Its own record lists a doubt, and the adatom is only metastable on the surface.", "r²SCAN+rVV10": -0.694, "PBEsol": -0.753, "RPBE": -0.53}, {"member": "Fe", "r²SCAN+rVV10": -0.889, "PBEsol": -0.885, "RPBE": -0.704}, {"member": "Co", "r²SCAN+rVV10": -0.783, "PBEsol": -0.811, "RPBE": -0.558}, {"member": "Ni", "note": "Its own record lists a doubt, and the adatom is only metastable on the surface.", "r²SCAN+rVV10": -0.711, "PBEsol": -0.812, "RPBE": -0.557}, {"member": "Cu", "r²SCAN+rVV10": -0.659, "PBEsol": -0.632, "RPBE": -0.435}, {"member": "Zn", "r²SCAN+rVV10": -0.551, "PBEsol": -0.547, "RPBE": -0.319}, {"member": "Mo", "note": "Its own record lists a doubt, and the adatom is only metastable on the surface.", "r²SCAN+rVV10": -0.873, "PBEsol": -1.063}, {"member": "Ru", "note": "Its own record lists a doubt, and the adatom is only metastable on the surface.", "r²SCAN+rVV10": -1.019, "PBEsol": -1.105, "RPBE": -0.774}, {"member": "Rh", "note": "Its own record lists a doubt, and the adatom is only metastable on the surface.", "r²SCAN+rVV10": -0.916, "PBEsol": -1.053}, {"member": "Pd", "r²SCAN+rVV10": -0.865, "PBEsol": -0.836, "RPBE": -0.591}, {"member": "Ag", "r²SCAN+rVV10": -0.587, "PBEsol": -0.567, "RPBE": -0.331}, {"member": "In", "r²SCAN+rVV10": -0.469, "PBEsol": -0.51, "RPBE": -0.204}, {"member": "Sn", "r²SCAN+rVV10": -0.571, "PBEsol": -0.615, "RPBE": -0.372}, {"member": "Sb", "r²SCAN+rVV10": -0.498, "PBEsol": -0.546, "RPBE": -0.319}, {"member": "Ir", "note": "Its own record lists a doubt, and the adatom is only metastable on the surface.", "r²SCAN+rVV10": -1.152, "PBEsol": -1.253}, {"member": "Pt", "note": "Its own record lists a doubt, and the adatom is only metastable on the surface.", "r²SCAN+rVV10": -1.09, "PBEsol": -1.062, "RPBE": -0.754}, {"member": "Au", "r²SCAN+rVV10": -0.717, "PBEsol": -0.689, "RPBE": -0.406}, {"member": "Bi", "r²SCAN+rVV10": -0.548, "PBEsol": -0.583, "RPBE": -0.369}], "agreement": {"margin": 0.02, "all methods": {"on_each_member's_sign": {"agree": 22, "disagree": 0}, "on_each_pair's_order": {"agree": 195, "disagree": 6, "too_close_to_tell": 26}}, "r²SCAN+rVV10 against PBEsol": {"on_each_member's_sign": {"agree": 21, "disagree": 0}, "on_each_pair's_order": {"agree": 186, "disagree": 2, "too_close_to_tell": 22}, "mean_difference": 0.0447, "mean_absolute_difference_as_percent_of_the_mean_size": 7.3, "mean_absolute_difference_in_changes_between_members_as_percent_of_their_mean_size": 27.6}, "RPBE against PBEsol": {"on_each_member's_sign": {"agree": 18, "disagree": 0}, "on_each_pair's_order": {"agree": 137, "disagree": 2, "too_close_to_tell": 14}, "mean_difference": 0.241, "mean_absolute_difference_as_percent_of_the_mean_size": 33.0, "mean_absolute_difference_in_changes_between_members_as_percent_of_their_mean_size": 26.5}}}, {"quantity": "adsorption energy at the step's foot, in eV", "methods_and_checks": ["Plane-wave PAW in the DFT code. Sites and paths were searched on a learned potential that was corrected to each member's first method, and were converged in every semilocal one, while any hybrid's values are single points. The steps lie only four to six rows apart, and wider terraces weren't tried. That, the slab's thinness and its k-mesh can each move a small value by a large part of itself. An adsorption energy is from the clean slab and the free atom, and is negative where the atom binds. Against 26 measured adsorption energies of metal atoms, nearly all on metals, r²SCAN+rVV10's median error is 26% (0.53 eV; always guessing the measured median gives 15%), and it binds too strongly in 21. That misses our mark of 10%."], "members": [{"member": "Mg", "r²SCAN+rVV10": -3.07, "PBEsol": -3.005, "RPBE": -2.244}, {"member": "Al", "note": "Its own record lists a doubt, and the adatom is only metastable on the surface.", "r²SCAN+rVV10": -4.475, "PBEsol": -4.644, "RPBE": -3.641}, {"member": "Ti", "note": "Its own record lists a doubt, and the adatom is only metastable on the surface.", "r²SCAN+rVV10": -4.77, "PBEsol": -5.509}, {"member": "Cr", "r²SCAN+rVV10": -3.246, "PBEsol": -3.464, "RPBE": -2.608}, {"member": "Mn", "note": "Its own record lists a doubt, and the adatom is only metastable on the surface.", "r²SCAN+rVV10": -3.712, "PBEsol": -3.914, "RPBE": -2.872}, {"member": "Fe", "r²SCAN+rVV10": -3.995, "PBEsol": -4.269, "RPBE": -3.112}, {"member": "Co", "r²SCAN+rVV10": -3.887, "PBEsol": -4.084, "RPBE": -2.921}, {"member": "Ni", "note": "Its own record lists a doubt, and the adatom is only metastable on the surface.", "r²SCAN+rVV10": -3.755, "PBEsol": -4.27, "RPBE": -3.012}, {"member": "Cu", "r²SCAN+rVV10": -3.711, "PBEsol": -3.643, "RPBE": -2.611}, {"member": "Zn", "r²SCAN+rVV10": -2.1, "PBEsol": -2.029, "RPBE": -1.038}, {"member": "Mo", "note": "Its own record lists a doubt, and the adatom is only metastable on the surface.", "r²SCAN+rVV10": -3.439, "PBEsol": -3.997}, {"member": "Ru", "note": "Its own record lists a doubt, and the adatom is only metastable on the surface.", "r²SCAN+rVV10": -4.242, "PBEsol": -4.777, "RPBE": -3.322}, {"member": "Rh", "note": "Its own record lists a doubt, and the adatom is only metastable on the surface.", "r²SCAN+rVV10": -4.036, "PBEsol": -4.804}, {"member": "Pd", "r²SCAN+rVV10": -3.978, "PBEsol": -3.902, "RPBE": -2.68}, {"member": "Ag", "r²SCAN+rVV10": -3.137, "PBEsol": -3.015, "RPBE": -1.971}, {"member": "In", "r²SCAN+rVV10": -3.635, "PBEsol": -3.674, "RPBE": -2.607}, {"member": "Sn", "r²SCAN+rVV10": -4.41, "PBEsol": -4.622, "RPBE": -3.438}, {"member": "Sb", "r²SCAN+rVV10": -3.718, "PBEsol": -4.084, "RPBE": -2.851}, {"member": "Ir", "note": "Its own record lists a doubt, and the adatom is only metastable on the surface.", "r²SCAN+rVV10": -4.694, "PBEsol": -5.466}, {"member": "Pt", "note": "Its own record lists a doubt, and the adatom is only metastable on the surface.", "r²SCAN+rVV10": -5.047, "PBEsol": -5.274, "RPBE": -3.871}, {"member": "Au", "r²SCAN+rVV10": -3.587, "PBEsol": -3.492, "RPBE": -2.286}, {"member": "Bi", "r²SCAN+rVV10": -3.466, "PBEsol": -3.881, "RPBE": -2.672}], "agreement": {"margin": 0.02, "all methods": {"on_each_member's_sign": {"agree": 22, "disagree": 0}, "on_each_pair's_order": {"agree": 198, "disagree": 25, "too_close_to_tell": 8}}, "PBEsol against r²SCAN+rVV10": {"on_each_member's_sign": {"agree": 22, "disagree": 0}, "on_each_pair's_order": {"agree": 202, "disagree": 21, "too_close_to_tell": 8}, "mean_difference": -0.26, "mean_absolute_difference_as_percent_of_the_mean_size": 8.0, "mean_absolute_difference_in_changes_between_members_as_percent_of_their_mean_size": 46.2}, "RPBE against r²SCAN+rVV10": {"on_each_member's_sign": {"agree": 18, "disagree": 0}, "on_each_pair's_order": {"agree": 135, "disagree": 10, "too_close_to_tell": 8}, "mean_difference": 0.967, "mean_absolute_difference_as_percent_of_the_mean_size": 25.9, "mean_absolute_difference_in_changes_between_members_as_percent_of_their_mean_size": 31.0}}}]}